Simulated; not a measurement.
{"formula": "MgCu2Ag", "space_group": "Pmmn", "property": "optical response and colour of a metal", "method": {"name": "r²SCAN", "program": "dft", "known_error": "In our tests on 21 metals, its reflectance near 633 nm missed the measured one by 4 percentage points in the median, but by 19 to 28 in copper, TiN and AuAl₂, and in an earlier test by 38 in VN."}, "notes": ["The spectrum is that of independent particles, without local fields or spin–orbit coupling. The free electrons' damping isn't calculated, but taken as 0.1 eV. The transitions between bands are smeared by 0.1 eV, and their lifetimes, which would smooth peaks and dips, are left out.", "A reflectance is a flat surface's at normal incidence, and the colour is that of its mirror reflection in daylight. They and ε are means over polarisations. The film is free-standing and has that mean ε, and the sunlight is AM1.5G. The sphere is far smaller than the wavelength, and a value for a range is a mean over photon energy.", "r²SCAN puts the filled d bands of Cu and Ag too high, so any transitions from them begin too low, in a true metal by some tenths of an eV.", "The lowest plasmon is taken as the first energy at which ε₁ rises through zero with an ε₂ under 2, or under 5 if that zero is sharp. The strongest peak of energy loss can lie far higher. Over 8 eV ε₁ often grazes zero, so the plasmon can be many eV wide, and another zero could have counted. Its energy hasn't been tested against measurement."], "values": {"unscreened_plasma_energy_of_free_electrons_eV": 7.83, "least_unscreened_plasma_energy_over_polarisations_eV": 7.38, "polarisation_of_plasmon_and_onset": "along a", "lowest_plasmon_eV": 8.82, "interband_onset_eV": null, "reflectance_percent": {"450 nm": 65, "550 nm": 83, "633 nm": 89, "650 nm": 90}, "permittivity_at_633_nm": {"ε1": -20, "ε2": 5.6}, "interband_ε2": {"0.5 eV": 46, "0.75 eV": 32, "1 eV": 35, "1.25 eV": 22, "1.5 eV": 14, "2 eV": 4.5, "3 eV": 5.1, "5 eV": 3.3}, "plasmonic_quality_−ε1/ε2_at_633_nm": 3.5, "colour_CIELAB": {"L*": 93, "a*": 0, "b*": 14, "C*": 14}, "sunlight_absorbed_by_an_opaque_piece_percent": 17, "daylight_through_a_10_nm_film_percent": 43, "width_of_hyperbolic_range_eV": 0.0, "absorption_of_a_small_sphere_in_water_um2_per_um3": {"400 to 700 nm": 26, "700 to 1350 nm": 1.4}, "mean_interband_ε2_from_800_to_2500_nm": 29}, "structure": {"origin_choice": 2, "cell": {"a": 4.442, "b": 5.485, "c": 4.755}, "sites": [["Mg", "2a", 0.25, 0.25, 0.1676], ["Cu", "4e", 0.25, 0.5002, 0.6566], ["Ag", "2b", 0.25, 0.75, 0.1777]], "relaxed_in": "r²SCAN", "starting_structure": "a calculated one from the Open Quantum Materials Database"}, "ground_state": {"method": "r²SCAN", "program": "dft", "energy_above_hull_meV_per_atom": 87, "magnetic_order": "none"}, "notes_on_the_results": {"notes": ["The free electrons' plasma energy is 7.83 eV (8.6 along a, 7.4 along b and 7.4 along c). The plasmon is given for light polarised along a, where the crystal conducts best. With the transitions between bands, the lowest plasmon lies at 8.82 eV, where that polarisation's ε₁ rises through zero and ε₂, with the free electrons' part, is 1.6.", "Up to 8 eV, the mean ε₂ of the transitions between bands has a local peak of 6.6 at 3.7 eV. For light polarised along a, the ε₂ of the transitions between bands is already over 1 at 0.3 eV, the lowest energy that is looked at, so no onset is given. A clear window, in which it stays under 1 just above the plasmon, is looked for only where the plasmon lies under 5 eV.", "At 633 nm, depending on the polarisation, it reflects 92% along a, 88% along b and 88% along c, a contrast of 4 points.", "The absorption of a small sphere of it in water has no strong, clear peak between 0.5 and 5 eV, but rises to 146 μm² per μm³ by 5 eV. The sphere's plasmon needs ε₁ near −3.5 and a small ε₂."]}, "run_times": {"this_property": ["r²SCAN single point with independent-particle optics (8 atoms, 504 k-points, 252-point k-mesh for the optics, 107 bands, k·p interpolation between the k-points): 92 s on 4 vCPUs (Intel Xeon)."]}}